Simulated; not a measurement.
{"formula": "Sr2LaTaO6", "space_group": "P2_1/c", "property": "orbital make-up of the electronic states", "method": {"name": "r²SCAN, with Löwdin's projections of the states", "program": "our DFT code", "known_error": "In our tests on 61 crystals, our DFT code and VASP agreed within 0.05 eV on a centre and 1 point on a share nine times in ten, but another choice of orbitals often changes a share by 10 to 60% of itself, and typically moves a centre by 0.1 eV, or by 0.3 for an early metal's d and 0.7 for a metal's p."}, "notes": ["Our DFT code projects the states on free atoms' orbitals, made orthogonal by Löwdin's method, and our own script averages over energy, so counts and shares are approximate.", "A shell's centre is the mean energy of the middle 80% of its filled states, over all its element's atoms, and its marks are the means around their 10% and 90% points. Its count includes its share of the bonds, so a formally empty shell has one too.", "What a shell has below the lowest energy that is counted, as in the 2s bands of N, O and F, is left out, so its count can be short.", "Energies are from the valence-band top, and states are counted down to −12 eV. A shell may have gaps between its marks, so its centre is a mean and needn't be a level. Weight in a distant band can pull a mark far out, and the centre too.", "The shares of the highest filled and the lowest empty state are means over any states that are degenerate with them. Those within 0.3 eV can differ, since a flatter band nearby can outweigh that state.", "The rest of the states lies in shells that aren't named, such as most elements' outer s, or in no orbital, as between the atoms. Most metals' empty p shells aren't projected on, so their neighbours' counts and shares take in part of that weight.", "The empty d shell of Sr is projected on for the shares, and not for the counts.", "The d shells of Sr and La are wide enough to take in part of the neighbours' states, so their weight in the filled states can be too high.", "The f shell of La is empty in the free atom, so its count is mixed in from other states, and its weight in the filled states depends much on the projection.", "These states are calculated without spin–orbit coupling, which would split Ta 5d.", "The remaining notes are on the crystal's structure and ground state.", "In a wide-gap oxide of Ti, V, Nb, Ta, Mo or W, the gap in r²SCAN is typically 0 to 15% below the measured edge of absorption, by our tests."], "values": {"filled_shells": {"La 5d": {"electrons_per_atom": 1.2, "centre_eV": -2.17, "lower_mark_eV": -3.6, "upper_mark_eV": -0.7}, "La 4f": {"electrons_per_atom": 0.3, "centre_eV": -1.13, "lower_mark_eV": -2.9, "upper_mark_eV": -0.2}, "Ta 5d": {"electrons_per_atom": 2.3, "centre_eV": -3.04, "lower_mark_eV": -3.5, "upper_mark_eV": -2.4}, "O 2p": {"electrons_per_atom": 5.0, "centre_eV": -1.54, "lower_mark_eV": -3.3, "upper_mark_eV": -0.3}}, "shares_within_0.3_eV_of_the_valence_band_top_percent": {"O 2p": 93, "Sr 4d": 2, "La 4f": 1, "La 5d": 1, "the rest": 4}, "shares_within_0.3_eV_of_the_conduction_band_bottom_percent": {"Ta 5d": 54, "La 5d": 27, "Sr 4d": 8, "O 2p": 7, "La 4f": 1, "the rest": 3}, "shares_of_the_highest_filled_state_percent": {"O 2p": 93, "Sr 4d": 2, "La 4f": 2, "the rest": 3}, "shares_of_the_lowest_empty_state_percent": {"Ta 5d": 54, "La 5d": 32, "Sr 4d": 7, "O 2p": 5, "the rest": 3}}, "structure": {"cell": {"a": 5.889, "b": 6.069, "c": 10.254, "beta": 124.73}, "sites": [["Sr", "4e", 0.2606, 0.0467, 0.7475], ["La", "2a", 0, 0, 0], ["Ta", "2d", 0.5, 0, 0.5], ["O", "4e", 0.1748, 0.0415, 0.2751], ["O", "4e", 0.2741, 0.6826, 0.048], ["O", "4e", 0.3829, 0.2286, 0.0601]], "relaxed_in": "r²SCAN", "starting_structure": "a calculated one from the Alexandria database"}, "ground_state": {"method": "r²SCAN", "program": "our DFT code", "energy_above_hull_meV_per_atom": 5, "magnetic_order": "none"}, "run_times": {"this_property": ["Our DFT code, r²SCAN single point with density of states, 2 runs (20 atoms, 60 k-points, 630-point k-mesh for the density of states): 37 to 39 s each on 16 vCPUs (AMD EPYC).", "Of these, the runs added for the analysis of the shells (methods run: r²SCAN) used 9.9 vCPU-minutes.", "Of these, the runs added for the analysis of the band edges (methods run: r²SCAN) used 10 vCPU-minutes.", "A calculation may also rest on runs that weren't added for it."]}}